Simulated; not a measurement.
{"formula": "BaLa2TiN4", "space_group": "Cmcm", "property": "Seebeck coefficient against doping and temperature", "of": {"carriers": "holes"}, "method": {"name": "Boltzmann equation at a constant relaxation time, on HSE06's bands with spin–orbit coupling, as our own script fitted them to its levels and r²SCAN's", "program": "The DFT code and BoltzTraP2 26.3.1", "known_error": "In our only tests with gaps over 1 eV in r²SCAN, on three oxides and TiCoSb, whose gaps reach 2.2 eV, it fell short of all 14 measured coefficients, typically by a third. Our checks add no k-points between the lines that a note describes, so a value can occasionally be off by several times what they show, above all where many bands cross near an edge, as in a supercell."}, "notes": ["Each mass is that of one parabolic band with as many holes and the same conductivity or Seebeck coefficient.", "While one sign of carrier conducts, the coefficient depends on how the relaxation time changes with energy, and not on its length. The second set of values has scattering in proportion to the density of states, which in doped crystals missed measurements by more, nearly always falling short, and sometimes had the wrong sign.", "Doping only moves the Fermi level in the static crystal's bands, which is crude at 10²¹ per cm³. Phonon drag and polarons are left out, and whether the crystal can be so doped or so heated isn't calculated.", "The remaining notes are on the crystal's structure and ground state.", "The gap in r²SCAN is typically 20 to 30% too narrow, by our tests."], "caution": "Some of these results are doubtful; see the notes after them.", "values": {"net_doping_per_cm3": [1e+18, 1e+19, 1e+20, 1e+21], "seebeck_coefficient_microvolt_per_K": {"300 K": [691, 493, 298, 116], "600 K": [761, 563, 365, 170], "900 K": [801, 603, 405, 209]}, "seebeck_coefficient_with_scattering_by_density_of_states_microvolt_per_K": {"300 K": [630, 433, 246, 116], "600 K": [737, 539, 343, 156], "900 K": [774, 576, 378, 181]}, "seebeck_coefficient_by_axis_microvolt_per_K": {"a": {"300 K": [709, 511, 315, 124], "600 K": [767, 568, 370, 171], "900 K": [799, 601, 402, 204]}, "b": {"300 K": [640, 442, 249, 67], "600 K": [728, 530, 333, 153], "900 K": [809, 611, 414, 235]}, "c": {"300 K": [606, 407, 209, 7], "600 K": [708, 510, 314, 163], "900 K": [826, 628, 433, 270]}}, "conductivity_over_relaxation_time_1e18_per_ohm_m_s": {"300 K": [0.0093, 0.092, 0.9, 7.9], "600 K": [0.0076, 0.076, 0.75, 7.0], "900 K": [0.0066, 0.066, 0.66, 6.2]}, "conductivity_over_relaxation_time_by_axis_1e18_per_ohm_m_s": {"a": {"300 K": [0.022, 0.22, 2.2, 21], "600 K": [0.02, 0.2, 2.0, 19], "900 K": [0.018, 0.18, 1.8, 17]}, "b": {"300 K": [0.0021, 0.021, 0.19, 1.2], "600 K": [0.0012, 0.012, 0.11, 0.89], "900 K": [0.00095, 0.0095, 0.094, 0.86]}, "c": {"300 K": [0.0034, 0.034, 0.3, 1.1], "600 K": [0.0015, 0.015, 0.14, 0.93], "900 K": [0.0012, 0.012, 0.12, 1.1]}}, "undoped_seebeck_coefficient_microvolt_per_K": {"900 K": -921}, "undoped_seebeck_coefficient_with_scattering_by_density_of_states_microvolt_per_K": {"900 K": -1104}, "undoped_seebeck_coefficient_by_axis_microvolt_per_K": {"a": {"900 K": -592}, "b": {"900 K": -1156}, "c": {"900 K": -1157}}, "undoped_conductivity_over_relaxation_time_1e18_per_ohm_m_s": {"900 K": 8.5e-05}, "undoped_conductivity_over_relaxation_time_by_axis_1e18_per_ohm_m_s": {"a": {"900 K": 0.00011}, "b": {"900 K": 7.3e-05}, "c": {"900 K": 7.6e-05}}, "undoped_carriers_of_each_sign_per_cm3": {"900 K": 1500000000000000.0}, "fermi_level_below_the_valence_band_top_eV": {"300 K": [-0.14, -0.08, -0.02, 0.06], "600 K": [-0.34, -0.22, -0.1, 0.04], "900 K": [-0.56, -0.38, -0.2, -0.01]}, "conductivity_mass_in_electron_masses": {"300 K": [3.0, 3.0, 3.1, 3.6], "600 K": [3.7, 3.7, 3.8, 4.0], "900 K": [4.3, 4.3, 4.3, 4.5]}, "seebeck_mass_in_electron_masses": {"300 K": [4.6, 4.6, 4.7, 4.3], "600 K": [4.0, 4.0, 3.9, 3.7], "900 K": [3.6, 3.6, 3.6, 3.5]}, "highest_power_factor_over_relaxation_time_1e10_W_per_m_K2_s": {"300 K": 12, "600 K": 20, "900 K": 27}, "doping_at_that_power_factor_per_cm3": {"300 K": 5e+20, "600 K": 9e+20, "900 K": 1e+21}, "seebeck_coefficient_at_that_power_factor_microvolt_per_K": {"300 K": 167, "600 K": 176, "900 K": 209}, "gap_of_these_bands_eV": 1.95}, "structure": {"cell": {"a": 3.668, "b": 12.77, "c": 12.498}, "sites": [["Ba", "4c", 0, 0.1021, 0.25], ["La", "8f", 0, 0.3705, 0.0391], ["Ti", "4c", 0, 0.8266, 0.25], ["N", "4a", 0, 0, 0], ["N", "4c", 0, 0.3981, 0.25], ["N", "8f", 0, 0.2582, 0.6278]], "relaxed_in": "r²SCAN", "starting_structure": "a calculated one from the Alexandria database"}, "ground_state": {"method": "r²SCAN", "program": "dft", "energy_above_hull_meV_per_atom": 35, "magnetic_order": "none"}, "notes_on_the_results": {"notes": ["The bands are r²SCAN's, corrected by a fit to HSE06's own levels at 36 k-points. Near the edges the fit misses a point that is left out of it by about 5 meV, on average.", "The bands have a gap of 1.95 eV, against a gap of 1.31 eV in r²SCAN with spin–orbit coupling. HSE06 places f bands only roughly, so these results would be unreliable if the narrow f bands of La lay near a band edge, which this calculation doesn't tell.", "The sums count the calculated bands' states within 1.2 eV of the band edges, with BoltzTraP2's limit on the Fermi function's argument (fd._FD_XMAX) set to 60. For the second set, our script finds the mean squared velocity at each energy in bins of 0.005 meV, on up to eight randomly shifted k-meshes.", "BoltzTraP2 interpolated the bands from 357 k-points that symmetry leaves distinct, and misses further points near the edges by about 1 meV. The crystal's lattice planes lie up to 12.5 Å apart, so each k-point near a band edge was put on a line of 12 across the zone, at right angles to those planes. As a check, the sums were repeated with lines of half as many, and with a Fourier series that is smoother from one line to the next, each time with other random shifts. That changes the given tables of Seebeck coefficients and conductivities by 2% or less, with a coefficient's size taken as at least 86 μV/K and at most 500.", "The undoped values hang on the gap, and the coefficient above all on the assumption that electrons and holes have the same relaxation time. At 900 K they hold only for a perfect crystal, since a real one's defects can outnumber so few carriers. At 300 and 600 K so few carriers cross the gap that they aren't given.", "The values without an axis are for grains of all orientations side by side. It can conduct under 5% as well along b and along c as it does at best, so the coefficient there is of little use.", "The highest power factor is sought among the dopings of 10¹⁷ to 10²¹ per cm³ that give the coefficient the carriers' own sign, and leave the Fermi level within 0.5 eV of the gap. At 900 K it is still rising at one of those limits."]}, "run_times": {"this_property": ["r²SCAN+SOC single point with band energies, 5 runs (16 atoms, 40 k-points): from 21 s (bands at 29 k-points) to 69 s (bands at 108 k-points) on 16 vCPUs (Intel Xeon), summing to 3.0 min.", "Gaussian-process model of a hybrid's correction to the bands, 3 runs: 1 s each on 4 vCPUs (Intel Xeon), summing to 3 s.", "HSE06+SOC single point with band energies, 2 runs (16 atoms, 12 k-points, light settings): 2.4 min (bands at 12 k-points) and 3.2 min (bands at 18 k-points) on 16 vCPUs (Intel Xeon).", "r²SCAN+SOC single point with band energies, 2 runs (16 atoms, 40 k-points): 60 s (bands at 106 k-points) and 3.2 min (bands at 105 k-points) on 16 vCPUs (Intel Xeon).", "BoltzTraP2, band interpolation and Boltzmann transport, 3 runs (16 atoms, 14 bands): from 14 s (357 irreducible k-points) to 19 s (255 irreducible k-points) on 4 vCPUs (AMD EPYC), summing to 49 s.", "Together these used 3.5 vCPU-hours."]}}